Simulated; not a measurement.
{"formula": "RbErO2", "space_group": "R-3m", "property": "refractive index and optical absorption", "method": {"name": "r²SCAN by independent particles, moved to HSE06's gap, without excitons, local fields, phonons or spin–orbit coupling", "program": "our DFT code"}, "notes": ["The 4f electrons of Er are held in the core, so every transition from or to them is missing, and the real crystal can absorb light below these onsets.", "Coordinates of k are in the reciprocal axes of the conventional cell.", "The remaining notes are on the crystal's structure and ground state.", "Er is calculated as trivalent, with its 4f electrons held in the core, so their moment and levels are left out. Its PAW file is pslibrary's, regenerated with an added f projector that was set by agreement with VASP.", "The gap in r²SCAN is usually too narrow, but the 4f levels that are left out, above all Pr's and Tb's, can really lie inside a wide gap, and make the real one narrower still."], "values": {"refractive_index_at_long_wavelengths": 1.82, "electronic_permittivity": 3.32, "refractive_index_at_589_nm": 1.85, "refractive_index_at_589_nm_by_polarisation": {"across c": 1.87, "along c": 1.81}, "birefringence_at_long_wavelengths": 0.057, "birefringence_at_589_nm": 0.06, "abbe_number": 44, "onset_of_direct_absorption_at_1_per_μm_eV": 5.36, "onset_above_band_gap_eV": 0.23, "onset_of_direct_absorption_at_10_per_μm_eV": 5.66, "direct_absorption_at_589_nm_per_μm": 0, "efficiency_of_an_ideal_solar_cell_0.5_μm_thick_by_direct_absorption_percent": 0.0}, "structure": {"cell": {"a": 3.435, "c": 19.481}, "sites": [["Rb", "3a", 0, 0, 0], ["Er", "3b", 0, 0, 0.5], ["O", "6c", 0, 0, 0.2247]], "relaxed_in": "r²SCAN", "starting_structure": "a measured one from the Crystallography Open Database"}, "ground_state": {"method": "r²SCAN", "program": "our DFT code", "energy_above_hull_meV_per_atom": 0, "magnetic_order_without_4f_moments": "none"}, "notes_on_the_results": {"notes": ["Every transition is moved up by 1.01 eV, which makes the least direct gap 5.35 eV, as in HSE06. The band gap in HSE06 is 5.13 eV, and without phonons nothing is absorbed between the two.", "The transition across r²SCAN's least direct gap, at the zone-boundary point k = (0, 0.5, 1), is weak: its Kane energy 2|p|²/m is 0.89 eV, as a mean over polarisations (0.47 across c and 1.7 along c). The first transition at that point whose mean Kane energy is 1 eV or more lies 2.93 eV higher.", "The polarisations' onsets lie close together: their spread, from where one reaches 1 per μm to where all do, is 0.05 eV.", "Up to 12 eV, the mean ε₂, smoothed, has peaks of 2.8 at 7.4 eV, 3.0 at 8.2 eV and 4.6 at 9.7 eV.", "The onsets share the error of HSE06's gap. In our tests on crystals other than halides to which it gave 4 to 6 eV, HSE06 missed 14 measured band gaps by 0.4 eV on average, nearly always too narrow, and 28 edges of absorption by as much, either way."], "on_the_method": {"known_error": "We have no test with 4f electrons held in the core, and in our tests on 54 other crystals with direct gaps over 1.2 eV, it missed the refractive index measured below the gap by 3% on average."}}, "run_times": {"this_property": ["Our DFT code, HSE06 single point with band energies (4 atoms, 100 k-points, bands at 3 k-points): 19 s on 16 vCPUs (AMD EPYC).", "Our DFT code, r²SCAN single point with independent-particle optics, 2 runs (4 atoms, 256 k-points): 4 s (1 k-point for the optics, 14 empty bands) and 34 s (20 empty bands) on 4 vCPUs (AMD EPYC).", "Together these used 7.6 vCPU-minutes."]}}